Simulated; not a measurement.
{"formula": "ZnRh2O4", "space_group": "Fd-3m", "property": "point defect", "of": {"defect": "Rh vacancy"}, "method": {"name": "HSE06 supercell at one k-point, with the atoms held where r²SCAN left them after a search in PBEsol, and corrected for its size", "program": "VASP 6.6.1, with our DFT code for the band gap and the permittivities, and pydefect 0.10.1 for the correction"}, "notes": ["At a charge of −1 or above, the vacancy's holes can bond the anions around it in many ways. So further starting structures brought those anions together, or moved one towards the empty site. The most promising new structures, if any, were also relaxed in r²SCAN, and count where it finds them clearly lower. A still lower one isn't ruled out.", "Each charge's spin was chosen at a k-point that splits degenerate levels, and in PBEsol unless another came close there, so a higher one may be the true one.", "In such a compound of Rh, HSE06's gap may be too wide as well as too narrow, and the levels' depths err with it.", "The remaining notes are on the crystal's structure and ground state.", "The gap of an oxide of Zn, Cd, In or tetravalent Sn in r²SCAN is often half the real one."], "caution": "Some of these results are doubtful; see the notes after them.", "values": {"host_band_gap_eV": 2.9, "stable_charges": null, "transition_levels": [{"charges": "+1/0", "above_valence_band_eV": null, "below_conduction_band_eV": null}, {"charges": "0/-1", "above_valence_band_eV": null, "below_conduction_band_eV": null}, {"charges": "-1/-3", "above_valence_band_eV": null, "below_conduction_band_eV": null}]}, "structure": {"origin_choice": 2, "cell": {"a": 8.521}, "sites": [["Zn", "8a", 0.125, 0.125, 0.125], ["Rh", "16d", 0.5, 0.5, 0.5], ["O", "32e", 0.2599, 0.2599, 0.2599]], "relaxed_in": "r²SCAN", "starting_structure": "a measured one from the Crystallography Open Database"}, "ground_state": {"method": "r²SCAN", "program": "our DFT code", "energy_above_hull_meV_per_atom": 0, "magnetic_order": "none"}, "notes_on_the_results": {"notes": ["Charges from +1 to −3 were calculated, in a supercell of 84 atoms whose images lie 10.4 Å apart. There, at one mean-value k-point, away from Γ, VASP relaxed 27 defect structures with PBEsol, and then, with r²SCAN, the best at each charge that the defect held. A relaxation stops, often at its first step in the second functional, once it is predicted to gain under 4 meV more in the first or 8 meV in the second, and that gain is counted. One that runs out of steps may have up to 50 meV left. The size correction (after Kumagai and Oba) uses a static permittivity of 11.0.", "VASP then ran HSE06 on four of the defect's structures and on the perfect cell, with the atoms held. Those are the states that were stable in r²SCAN or might become so, and the hybrid hasn't tested any other charge. The valence-band top is the perfect cell's highest level, moved by r²SCAN's step from its k-point to the true top, and the gap of 2.9 eV is HSE06's by our DFT code.", "The study in r²SCAN has these doubts. A separate search, for the crystal's doping limits, found this defect lower, with a formation energy at the valence-band top of 4.58 eV at a charge of −2. So which charges are stable isn't settled, nor is any level or energy that this undercuts. With the Fermi level at the conduction-band bottom, Zn on Rh's site and a distant vacancy of Zn together cost 1.8 eV less, so there this vacancy may turn into such a pair. Whether a charge more positive than −2 is stable isn't known, since that turns on an energy that this method can't give. The hybrid ran only on its structures, so a level beside a charge of −1, −2 and −3 isn't settled here either.", "As the Fermi level rises through the gap, the defect's charge seems to go from +1 to 0, then −1, then −3. (+1/0) isn't settled, and came out 0.08 eV above the valence-band top and 2.82 eV below the conduction-band bottom. (0/−1) isn't settled, and came out 0.83 eV above the valence-band top and 2.07 eV below the conduction-band bottom. (−1/−3) isn't settled: at a charge of −2, the search for a trapped hole found only one that has at most a quarter of its orbital on any one atom, and whose depth this method can't give. Whatever that state's energy, the charges −1 and −3 cross 1.97 eV above the valence-band top and 0.93 eV below the conduction-band bottom. The charge of −1 may not be stable at all, since the state at a charge of −2 may lie lower.", "Counting from the valence-band top, the study from r²SCAN's energies, in the same gap, has (+1/0) at 0.82 eV; (0/−1) at 1.38 eV; (−1/−3) unsettled at 2.38 eV. Not all of that study's levels are settled.", "At a charge of −3, its 6 nearest O (at first 2.05 Å away) move about 0.15 Å outwards. At a charge of −1, with two unpaired electrons, its 6 nearest O (at first 2.05 Å away) move about 0.15 Å outwards. At a charge of 0, with one unpaired electron and 41% of the atoms' spin on two Rh and one O, its 6 nearest O (at first 2.05 Å away) move about 0.15 Å outwards. At a charge of +1, its 6 nearest O (at first 2.05 Å away) move about 0.2 Å outwards.", "At a charge of 0, HSE06 leaves a force of 0.9 eV/Å, net of any in the perfect cell, on an atom, so that state might gain up to some tenths of an eV by relaxing.", "In r²SCAN another spin lay about as low at a charge of −1. The hybrid wasn't run with that spin, so such a charge may be more stable than it seems here."], "on_the_method": {"known_error": "This sort of defect wasn't checked systematically, but donors' levels deeper than 0.1 eV were 0.3 eV from measured ones on average, and anion vacancies' 0.5 eV."}}, "run_times": {"this_property": ["Our DFT code, r²SCAN single point (14 atoms, 4×4×4 k-mesh): 4 s on 4 vCPUs (AMD EPYC 9R14).", "Our DFT code, HSE06 single point with band energies (14 atoms, 5×5×5 k-mesh, bands at 3 k-points): 57 s on 16 vCPUs (AMD EPYC).", "Our DFT code, r²SCAN single point with band energies (14 atoms, 5×5×5 k-mesh, bands at 4 k-points): 7 s on 4 vCPUs (AMD EPYC).", "Our DFT code, r²SCAN DFPT Γ-point phonons, permittivity and Born charges with their ground state (14 atoms, 5×5×5 k-mesh, further k-points of its own for the field's response): 37 s on 16 vCPUs (AMD EPYC).", "pydefect, finite-size charge corrections, 37 runs: 2 to 3 s each on 4 vCPUs, summing to 93 s.", "Its runs, timed or not, include those on the perfect crystal, and the semilocal search for the defect's structures."]}}